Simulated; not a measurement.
{"formula": "Ba2YbReO6", "space_group": "Fm-3m", "property": "surface energy and work function", "of": {"face": "(1 1 0)", "termination": "2 O, with Ba2YbReO2 at 1.37 Å beneath it as cut"}, "method": {"name": "r²SCAN on a slab", "program": "dft"}, "notes": ["The cut breaks 24.3 Ba–O (2.94 to 2.96 Å) and 8.1 Yb–O (2.22 Å) bonds per nm², for the two new faces together.", "The slab is bare and stoichiometric. A learned potential (PET-OMat) chose its cut and starting positions, from which r²SCAN relaxed it.", "The values leave out spin–orbit coupling.", "The remaining notes are on the crystal's structure and ground state.", "r²SCAN binds trivalent Yb too weakly, by about 0.6 eV for each Yb atom beyond its usual error, and divalent YbCl₂ by 0.4, in our tests against measurement. It also puts Yb's filled 4f levels too high, which narrows the gap of a compound of divalent Yb or closes it.", "r²SCAN can give a metal moments that are too large, or that the real one lacks, and can choose the wrong order."], "caution": "Some of these results are doubtful; see the notes after them.", "structure": {"cell": {"a": 8.34}, "sites": [["Ba", "8c", 0.25, 0.25, 0.25], ["Yb", "4a", 0, 0, 0], ["Re", "4b", 0.5, 0.5, 0.5], ["O", "24e", 0.2663, 0, 0]], "relaxed_in": "r²SCAN", "starting_structure": "a calculated one from the Materials Project", "slab": {"atoms": 40, "thickness_A": 11.8, "surface_cell": {"a": 5.88, "b": 8.38, "gamma": 90.0}}}, "values": {"surface_energy_J_per_m2": null, "work_function_eV": null}, "ground_state": {"method": "r²SCAN", "program": "dft", "energy_above_hull_meV_per_atom": 0, "magnetic_order": "antiferromagnetic", "kind_of_order_is_decided_in_this_method": false}, "notes_on_the_results": {"notes": ["Those differ slightly, which adds to the error of any difference between the runs, and can by itself fail a check.", "The slab, or the cell that it's set against, may not have kept the crystal's state of spins and orbitals. So its figures are unreliable, and none is given as a value.", "The remaining notes are on the crystal's structure and ground state.", "The magnetic order is undecided, since the lowest states are too close to rank with confidence.", "In its magnetic order, a distortion strains the crystal by up to 0.5% and shifts atoms by up to 0.02 Å, which is averaged out in the structure that is given.", "With an open 4f shell on Yb, the crystal may really have a gap: in our tests r²SCAN left none in NaYbS₂, to which HSE06 gave 2.2 eV.", "The ground state leaves out spin–orbit coupling, which is strong on Re, and can change or remove the moments, and with them the order and any gap.", "A further run with spin–orbit coupling ended with markedly other moments than the ground state's, which may or may not be the coupling's doing."], "on_the_method": {"known_error": "None applies, since it gives no value."}}, "run_times": {"this_property": ["The learned potential PET-OMat, first guess at the structure, which DFT may not use (20 atoms): 10 s on 4 vCPUs (AMD EPYC).", "The learned potential PET-OMat, screening and relaxations of candidate slabs, 4 runs: from 1.7 min (at most 96 atoms, 1 face) to 4.5 min (at most 96 atoms, 5 faces) on 16 vCPUs (AMD EPYC), summing to 11 min.", "r²SCAN relaxation in a fixed cell, with its SCF unconverged, 2 runs (40 atoms, spin-polarised, cell with vacuum): 13 min (49 k-points) and 15 min (35 k-points) on 16 vCPUs (AMD EPYC).", "r²SCAN relaxation in a fixed cell, 2 runs (40 atoms, spin-polarised, cell with vacuum): 45 min (49 k-points, 6 steps) and 62 min (35 k-points, 7 steps) on 32 vCPUs (AMD EPYC).", "r²SCAN single point, with its SCF unconverged, 2 runs (40 atoms, spin-polarised, cell with vacuum): 22 min (100 k-points) and 28 min (70 k-points) on 16 vCPUs (AMD EPYC).", "r²SCAN single point, 2 runs (40 atoms, spin-polarised, cell with vacuum): 29 min (100 k-points) and 43 min (70 k-points) on 32 vCPUs.", "r²SCAN single point, 5 runs (spin-polarised): from 33 s (20 atoms, 800 k-points) to 13 min (60 atoms, 60 k-points, cell with vacuum) on 16 vCPUs (AMD EPYC), summing to 26 min.", "r²SCAN relaxation in a fixed cell, 2 runs (60 atoms, 28 k-points, spin-polarised, cell with vacuum, 7 steps): 6.6 to 7.1 min each on 16 vCPUs (AMD EPYC).", "Together these used 130 vCPU-hours.", "These runs were for 4 cuts of its faces together."]}}